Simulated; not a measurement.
{"formula": "LaAsO4", "space_group": "I4_1/a", "property": "lattice thermal conductivity", "of": {"temperature_K": 600}, "method": {"name": "the phonons' Boltzmann equation with three-phonon, four-phonon and isotope scattering, and wave-like tunnelling between branches, on forces from r²SCAN", "program": "The DFT code, phono3py 4.13 and FourPhonon 1.3, with our own scripts for the force constants", "known_error": "In our test of r²SCAN near 300 K on 44 crystals that are bonded in three dimensions, it lay typically 13% above single crystals' measured values and 50% above polycrystals', and one in ten was off by a factor of 2."}, "notes": ["The crystal is taken as perfectly ordered, and any mixing of its elements on one kind of site, as in a solid solution, would usually lower the conductivity, and greatly if their masses differ widely.", "The conductivity is a mean over directions, for the perfect lattice as it is at 0 K, whether or not that survives to this temperature.", "The force constants were fitted to the forces in 118 randomly displaced supercells, with Born charges found by perturbation theory with r²SCAN.", "The strongest bonds set the cubic forces' share, which says little of a loosely held atom.", "The carriers' medians are weighted by the heat that each mode carries, and that of the free path needn't be the product of the other two. These medians follow whichever modes still carry the heat, so more scattering can raise them.", "Branches are counted from the lowest at each wavevector.", "The phonons' mesh has 810 wavevectors, and a listed mode's share of the heat is that of all its equivalent wavevectors together. The modes nearest Γ also stand for the longer waves that the mesh misses, so their shares, and those of the lowest frequencies, depend on the mesh.", "Tunnelling between branches is in the conductivity, and is left out of the shares of the heat and of the medians.", "The grains' walls are taken to scatter every phonon. The values by axis within one grain have the bulk crystal's tunnelling.", "Wavevectors q are in the reciprocal axes of the conventional cell.", "The remaining notes are on the crystal's structure and ground state.", "A real form can lie above another if it is made at high pressure or temperature. DFT can also misrank two forms, as r²SCAN puts rutile above anatase, and hcp Co above bcc.", "The gap in r²SCAN is typically 20 to 30% too narrow, by our tests."], "caution": "The crystal's structure or ground state is in some doubt; see the notes after the results.", "values": {"conductivity_W_per_m_K": 3.3, "conductivity_by_axis_W_per_m_K": {"a": 3.6, "b": 3.6, "c": 2.7}, "isotopically_pure_conductivity_W_per_m_K": 3.3, "conductivity_in_100_nm_grains_W_per_m_K": 2.7, "conductivity_by_axis_within_one_100_nm_grain_W_per_m_K": {"a": 3.0, "b": 3.0, "c": 2.3}, "frequency_below_which_heat_is_carried_in_100_nm_grains_cm-1": {"50%": 79, "90%": 243}, "percent_of_heat_by_the_lowest_three_branches_in_100_nm_grains": 64, "lattice_thermal_diffusivity_mm2_per_s": 1.2, "isochoric_heat_capacity_MJ_per_m3_K": 2.84, "heat_carriers": {"median_free_path_nm": 14, "median_speed_km_per_s": 2.8, "median_lifetime_ps": 3.8, "percent_of_heat_capacity_that_carries_half_the_heat": 1.1}, "frequency_below_which_heat_is_carried_cm-1": {"50%": 69, "90%": 216}, "percent_of_heat_by_frequency_cm-1": {"0 to 50": 33, "50 to 100": 36, "100 to 150": 14, "150 to 200": 6, "200 to 250": 4, "250 to 300": 1, "300 to 350": 1, "350 to 400": 2, "over 400": 4}, "percent_of_heat_by_branch": {"1": 25, "2": 23, "3": 22, "4": 3, "5": 4, "6": 3, "7 to 36": 19}, "modes_that_carry_the_most_heat": [{"branch": 3, "at": "q = (1/9, 0, 0)", "equivalent_wavevectors": 4, "frequency_cm-1": 43, "speed_km_per_s": 6.2, "lifetime_ps": 14, "percent_of_heat": 4.7}, {"branch": 2, "at": "q = (1/9, 0, 0)", "equivalent_wavevectors": 4, "frequency_cm-1": 23, "speed_km_per_s": 4.3, "lifetime_ps": 24, "percent_of_heat": 4.0}, {"branch": 3, "at": "q = (1/9, 0, 1/5)", "equivalent_wavevectors": 8, "frequency_cm-1": 54, "speed_km_per_s": 5.8, "lifetime_ps": 7.2, "percent_of_heat": 3.5}, {"branch": 1, "at": "q = (1/9, 1/9, 0)", "equivalent_wavevectors": 4, "frequency_cm-1": 27, "speed_km_per_s": 3.8, "lifetime_ps": 23, "percent_of_heat": 2.4}, {"branch": 2, "at": "q = (1/9, 0, 1/5)", "equivalent_wavevectors": 8, "frequency_cm-1": 31, "speed_km_per_s": 3.5, "lifetime_ps": 13, "percent_of_heat": 2.3}, {"branch": 3, "at": "q = (0, 0, 1/5)", "equivalent_wavevectors": 2, "frequency_cm-1": 32, "speed_km_per_s": 5.7, "lifetime_ps": 21, "percent_of_heat": 2.1}, {"branch": 1, "at": "q = (1/9, 0, 1/5)", "equivalent_wavevectors": 8, "frequency_cm-1": 25, "speed_km_per_s": 2.8, "lifetime_ps": 19, "percent_of_heat": 2.0}, {"branch": 3, "at": "q = (1/9, 1/9, 1/5)", "equivalent_wavevectors": 8, "frequency_cm-1": 69, "speed_km_per_s": 5.5, "lifetime_ps": 4.9, "percent_of_heat": 1.9}], "heat_capacity_weighted_anharmonic_linewidth_percent_of_frequency": 2.8, "cubic_forces_at_classical_thermal_displacements_percent_of_harmonic": 21, "four_phonon_percent_of_heat_carrying_phonons_scattering": 7, "tunnelling_percent_of_conductivity": 12}, "structure": {"origin_choice": 2, "cell": {"a": 5.189, "c": 11.881}, "sites": [["La", "4a", 0, 0.25, 0.125], ["As", "4b", 0, 0.25, 0.625], ["O", "16f", 0.129, 0.0061, 0.7014]], "relaxed_in": "r²SCAN", "starting_structure": "a calculated one from the Materials Project"}, "ground_state": {"method": "r²SCAN", "program": "dft", "energy_above_hull_meV_per_atom": 8, "magnetic_order": "none"}, "notes_on_the_results": {"notes": ["The conductivity would be 8% higher without four-phonon scattering, and unchanged in the relaxation-time approximation.", "Our own correction for the longest sound waves, which phono3py's mesh samples poorly, gives 11% of the conductivity.", "Tunnelling isn't calculated again for the mean values without four-phonon scattering, with one isotope of each element and in grains, but is held at 0.41 W/(m K).", "By the fitted force constants, the lowest optical mode at Γ is 112 cm⁻¹, moving the atoms mostly perpendicular to c, with 83% of its kinetic energy on La; and the lowest mode of the waves that double the cell, at the zone-boundary point q = (0, 0, 1), is 74 cm⁻¹, moving the atoms mostly perpendicular to c, with 75% of its kinetic energy on La, 13% on As and 12% on O.", "A separate calculation of its harmonic spectrum, by frozen waves, found no imaginary mode at its own wavevectors.", "The remaining notes are on the crystal's structure and ground state.", "The crystal lies 8 meV per atom above another structure of this formula, one from the Materials Project in space group P2_1/c."]}, "run_times": {"this_property": ["Drawing of randomly displaced supercells: 2 s on 4 vCPUs (Intel Xeon).", "r²SCAN single point, 44 runs: from 9 s (60 atoms, 6 k-points) to 29 s (60 atoms, 2×2×2 k-mesh) on 16 vCPUs, summing to 9.3 min.", "r²SCAN single point, 78 runs: from 12 s (48 atoms, 4 k-points) to 34 s (48 atoms, 2×2×2 k-mesh) on 4 vCPUs (AMD EPYC), summing to 28 min.", "r²SCAN DFPT permittivity and Born charges with their ground state (12 atoms, 75 k-points, further k-points of its own for the field's response): 8 s on 16 vCPUs (AMD EPYC).", "phono3py and FourPhonon, phonon Boltzmann transport with three-phonon scattering and randomly sampled four-phonon processes, after a fit of force constants to given forces (12 atoms, 810 three-phonon q-points): 3.9 min on 16 vCPUs (AMD EPYC).", "Together these used 5.5 vCPU-hours."]}}